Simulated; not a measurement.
{"title": "Co-reactant's ligand exchange, on α-cristobalite SiO₂(101) with 4.9 single silanols per nm²: first AlMe₂Cl monomer binds at O–H and loses Me as CH₄; and in this step H₂O₂ replaces the grafted group's Me with OOH, releasing CH₄", "sort": "co-reactant's ligand exchange", "process": "Steps of this sort occur in a co-reactant's half-cycle of atomic layer deposition. These molecules and this surface are one of many combinations that were calculated for comparison, and need not be a working process.", "equation": "O–AlMeCl* + H₂O₂ → O–AlCl(OOH)* + CH₄", "notation": "A star marks what is bound to the surface. The atoms before a grafted atom count the surface's hydrogens that its ligands have taken, and it may be bonded to more. Me is methyl.", "surface": "α-cristobalite SiO₂(101) with 4.9 single silanols per nm², carrying the product of O–H* + AlMe₂Cl → O–AlMeCl* + CH₄. Its Al atom is bonded to one O and one OH of the face's own", "molecules": ["AlMe₂Cl, chlorodimethylaluminium (DMAC)", "H₂O₂, hydrogen peroxide", "CH₄, methane"], "series": [{"series": "on α-cristobalite SiO₂(101) with 4.9 single silanols per nm²: first a precursor of Al binds at O–H and loses Me as CH₄; and in this step H₂O₂ replaces the grafted group's Me with OOH, releasing CH₄", "what_changes": "the rest of the precursor", "here": "AlMe₂Cl monomer"}, {"series": "on α-cristobalite SiO₂(101) with 4.9 single silanols per nm²: first AlMe₂Cl monomer binds at O–H and loses Me as CH₄; and in this step HY replaces the grafted group's Me with Y, releasing CH₄", "what_changes": "the molecule HY", "here": "H₂O₂"}], "method": {"slab": "The slab was cut from the bulk crystal, with two sheets of tetrahedra. Its lowest layers are held at the bulk's places, and their cut bonds are capped with H. Its top was annealed with the learned potential PET-MAD-S 1.6, and r²SCAN+rVV10 then chose among several forms. The cell has r²SCAN+rVV10's own lattice constants. For this record DFT relaxed all but the 40 held atoms of the slab's 117 (AlSi₃₂CH₁₈O₆₄Cl), in a periodic cell of 12.86 by 12.86 Å at 99° (1.63 nm²) that is 25 Å high. Any DFT that went into making the slab beforehand, as for its lattice constants, was done in our DFT code, another plane-wave PAW code.", "dft": "Plane-wave PAW DFT in VASP 6.6.1, with a cutoff of 500 eV, the Γ point alone, Gaussian smearing of 0.01 eV and a dipole correction. Each gas is one molecule in a box, at the same cutoff. The PAW datasets are VASP's Al, C_GW_new, Cl_h, H_GW, O_GW_new and Si, whose projectors are applied in real space on slabs. Structures were converged on r²SCAN+rVV10's own forces, to 0.03 eV/Å unless a doubt says otherwise, by our optimiser, in which a learned potential only chooses the next point. Each energy is then a single point from a fresh start, with its total moment held at a whole number. Where a closed shell on a slab had orbitals that polarise easily, or a narrow gap, a start with opposed moments was tried too, and a triplet if that won, if the gap was narrow or, in r²SCAN+rVV10, if one atom had filled and empty levels close together. A molecule with a small gap was tried at other total moments. Other methods began from r²SCAN+rVV10's moments, and on a slab kept an open shell's total. The lowest state is given, and that search can miss a lower one. The values in HSE06-D3(BJ), rev-vdW-DF2 and RPBE are such single points on r²SCAN+rVV10's structures, and not those methods' own minima or saddles. RPBE has no dispersion term, so can put a state that dispersion binds, as it does a large adsorbed molecule, far too high. Short launches in RPBE start each run, seed its spins, and print the charges of r²SCAN+rVV10's orbitals, which they then hold still. Their energies and forces, of which VASP can warn, aren't used.", "search": "Paths were searched with the potential PET-MAD (PET-MAD-S 1.6, learned from r²SCAN without spin), with D3(BJ) added. From 3 choices of reacting atoms it relaxed 209 poses with the bonds half made, tried to climb from 32 of them to saddles, and drove the bonds from 20 other starts, and found 44 paths, repeats included. The choices were of these sorts: at the grafted Al, with the molecule's hydrogen going straight to the Me; at the grafted Al, with the molecule's proton passed on by an OH bonded to one Si; at the grafted Al, with the molecule's proton passed on by an OH bonded to one Al and one Si. A second learned potential made 163 further searches for saddles and relaxed 200 poses of the adsorbed gas. 7 of the lowest paths were then tried in DFT. The record gives one that runs downhill from the gas if there is one, and otherwise the lowest, preferring those without side reactions. Each saddle has a negative curvature in DFT, and was followed down on both sides. A lower path, or another reaction altogether, may exist. Any barrier between the gas and the path's start wasn't searched for in DFT.", "clusters": "A value “on a cluster” is the slab's in HSE06-D3(BJ), plus the named method's less HSE06-D3(BJ)'s on CH14AlClO5Si2, which is cut from each structure around the reacting atoms, with H on its 7 cut bonds. A gas is its own cluster. Those runs are PySCF's, all-electron and scalar-relativistic (X2C), with density fitting and no counterpoise correction. The functionals are in x2c-TZVPPall with added diffuse functions, and the VV10 and rVV10 terms are evaluated on densities that were converged without them. CCSD(T) is on restricted Hartree–Fock orbitals in x2c-TZVPPall, with a frozen core, and without the empty natural orbitals that MP2 and HSE06 hardly fill. MP2 adds those orbitals and the step to x2c-QZVPPall with diffuse functions, without extrapolating. Whatever the cluster leaves out, such as most of a molecule's binding by dispersion, stays the hybrid's. As a test of the cut, the change from r²SCAN+rVV10 to HSE06-D3(BJ) in the barrier differs by 0.10 eV between cluster and slab, or 9% of that value. In six other cases, ωB97M-V's values on a cluster lay a mean 0.07 eV (6%) from its values on the whole slab in our DFT code, mostly binding more, and 0.19 eV (25%) for one adsorption.", "zero_point_terms": "They are harmonic, from the vibrations of 14 atoms at and around the reacting bonds, with all the others held. Each is for r²SCAN+rVV10's own states, and needn't suit a method whose value is between others. DFT's are from central differences of 0.03 Å, which soften the turning of an X–H, so that a free H₂'s or HF's reads up to about 200i cm⁻¹. "}, "known_errors": ["This sort of step missed our check against measurements. Against 4 measured apparent activation energies, of silanes with silica's OH and of water with Al–CH₃, with zero-point terms added, r²SCAN+rVV10 was off by 0.27 eV on average (31% of their mean size), and too low in 2. On the same structures the error was 0.26 eV (30%) in HSE06-D3(BJ), 0.28 eV (33%) in rev-vdW-DF2, 0.48 eV (56%) in RPBE. Of 5 differences over 0.3 eV between those cases, r²SCAN+rVV10 had the right sign in 3, and was off by 0.45 eV (55%) on average. One reference was measured in supercritical CO₂, and one is our slope through two measured rates. No barrier of a metal precursor, or on a nitride, was checked. As a rough test of energies, one molecule's ligand exchanges in r²SCAN+rVV10 released this share of a whole cycle's measured heat, which includes the film's condensation: 72% for Al₂O₃. These checks, and any counts of repeated searches, are from calculations in our DFT code, another code. On our DFT code's structures for 81 cases, VASP's barriers and energies differed from that code's by a mean 0.016 eV in r²SCAN+rVV10 (1.4% of their mean size), by 0.009 eV or less in HSE06-D3(BJ) and RPBE (under 1%), and by 0.031 eV in rev-vdW-DF2 (3%). In the 38 quickest of 64 cases that were repeated whole, r²SCAN+rVV10's values differed by a median 0.013 eV (1%). But three of those searches ended with another path or site, and had values up to fourfold, or 1.5 eV, apart.", "In 97 random steps of this kind, searched with one potential, a second search with twice the tries found a path more than 0.1 eV lower, or one with no barrier, in 16, where barriers averaged 0.9 eV. Three slower ones hadn't ended, and neither search can find a mechanism that wasn't among its routes.", "In our DFT code, a finer k-mesh moved barriers and reaction energies by under 0.01 eV on average (under 1%), and by 0.17 eV at most.", "Energies are electronic ones, extrapolated to no smearing, with no zero-point, thermal or entropy terms and no spin–orbit coupling. They hold for this slab and coverage, and the slab's size wasn't varied for this case."], "reacting_bonds": {"site_and_mechanism": "at the grafted Al, with the molecule's proton passed on by an OH bonded to one Al and one Si", "bonds_to_form": ["Al112–O118", "H120–O105", "H102–C113"], "bonds_to_break": ["O118–H120", "O105–H102", "Al112–C113"]}, "outcome": "Two saddles were found on the path.", "values": [{"quantity": "barrier", "definition": "The energy of saddle 1 less that of the adsorbed complex. It's the path's largest rise from a minimum to a later saddle. The path itself starts 0.31 eV above the latter, and no barrier between those two was calculated.", "eV": {"r²SCAN+rVV10": 1.07, "CCSD(T) on a cluster": 1.27, "HSE06-D3(BJ)": 1.13, "rev-vdW-DF2": 1.03, "RPBE": 0.98, "ωB97M-V on a cluster": 1.23}, "agreement": "The slab's 3 methods with dispersion span 0.10 eV, or 9% of r²SCAN+rVV10's value.", "zero_point_term_to_add_eV": {"r²SCAN+rVV10": -0.14}}, {"quantity": "saddle's energy from the gas", "definition": "The energy of saddle 1 less that of the reactants apart. It's negative where the saddle lies below the gas's level.", "eV": {"r²SCAN+rVV10": 0.12, "CCSD(T) on a cluster": 0.45, "HSE06-D3(BJ)": 0.29, "rev-vdW-DF2": 0.2, "RPBE": 0.61, "ωB97M-V on a cluster": 0.42}, "agreement": "The slab's 3 methods with dispersion agree on the sign, and span 0.17 eV, or 142% of r²SCAN+rVV10's value. RPBE, without dispersion, has the same sign as r²SCAN+rVV10.", "zero_point_term_to_add_eV": {"r²SCAN+rVV10": -0.07}}, {"quantity": "reverse barrier", "definition": "The energy of saddle 1 less that of the path's end. It's the largest such rise on the way back from the path's end.", "eV": {"r²SCAN+rVV10": 1.87, "CCSD(T) on a cluster": 2.18, "HSE06-D3(BJ)": 1.84, "rev-vdW-DF2": 1.75, "RPBE": 1.81, "ωB97M-V on a cluster": 2.07}, "agreement": "The slab's 3 methods with dispersion span 0.12 eV, or 6% of r²SCAN+rVV10's value.", "zero_point_term_to_add_eV": {"r²SCAN+rVV10": -0.11}}, {"quantity": "adsorption energy", "definition": "The energy of the adsorbed complex less that of the reactants apart. It's negative where the gas binds, before it reacts. Only places near the reacting sites were searched.", "eV": {"r²SCAN+rVV10": -0.94, "CCSD(T) on a cluster": -0.82, "HSE06-D3(BJ)": -0.84, "rev-vdW-DF2": -0.83, "RPBE": -0.37, "ωB97M-V on a cluster": -0.81}, "agreement": "The slab's 3 methods with dispersion agree on the sign, and span 0.11 eV, or 12% of r²SCAN+rVV10's value. RPBE, without dispersion, has the same sign as r²SCAN+rVV10.", "zero_point_term_to_add_eV": {"r²SCAN+rVV10": 0.07}}, {"quantity": "reaction energy", "definition": "The energy of the products apart less that of the reactants apart. It's negative where the step releases energy. The surface after was relaxed from this path's end, and may not be in its lowest form.", "eV": {"r²SCAN+rVV10": -1.54, "CCSD(T) on a cluster": -1.53, "HSE06-D3(BJ)": -1.34, "rev-vdW-DF2": -1.36, "RPBE": -1.34, "ωB97M-V on a cluster": -1.45}, "agreement": "The slab's 3 methods with dispersion agree on the sign, and span 0.20 eV, or 13% of r²SCAN+rVV10's value. RPBE, without dispersion, has the same sign as r²SCAN+rVV10.", "zero_point_term_to_add_eV": {"r²SCAN+rVV10": 0.0}}, {"quantity": "reaction energy to the lowest product found", "definition": "The same equation's energy, to the lowest product of a separate search over sites and conformers, which a learned potential proposed and DFT relaxed. No path to that product was calculated. This case's series take this value. Its route or site, before it relaxed: at the grafted Al, with the molecule's proton passed on by an OH bonded to one Si. In it O97 is bonded to H120 and Si73; Al112 is bonded to O98, O118, O105 and Cl117; O118 is bonded to O119 and Al112; H120 is bonded to O97.", "eV": {"r²SCAN+rVV10": -1.62, "HSE06-D3(BJ)": -1.43, "rev-vdW-DF2": -1.47, "RPBE": -1.43}, "agreement": "The slab's 3 methods with dispersion agree on the sign, and span 0.19 eV, or 12% of r²SCAN+rVV10's value. RPBE, without dispersion, has the same sign as r²SCAN+rVV10."}, {"quantity": "reaction energy before anything leaves", "definition": "The energy of the path's end less that of the reactants apart.", "eV": {"r²SCAN+rVV10": -1.75, "CCSD(T) on a cluster": -1.73, "HSE06-D3(BJ)": -1.55, "rev-vdW-DF2": -1.55, "RPBE": -1.2, "ωB97M-V on a cluster": -1.65}, "agreement": "The slab's 3 methods with dispersion agree on the sign, and span 0.20 eV, or 11% of r²SCAN+rVV10's value. RPBE, without dispersion, has the same sign as r²SCAN+rVV10.", "zero_point_term_to_add_eV": {"r²SCAN+rVV10": 0.04}}, {"quantity": "desorption energy of what leaves", "definition": "The energy of the products apart less that of the path's end. It includes the surface's relaxation afterwards, and no barrier to it was searched for.", "eV": {"r²SCAN+rVV10": 0.21, "CCSD(T) on a cluster": 0.2, "HSE06-D3(BJ)": 0.21, "rev-vdW-DF2": 0.19, "RPBE": -0.14, "ωB97M-V on a cluster": 0.2}, "agreement": "The slab's 3 methods with dispersion agree on the sign, and span 0.02 eV, or 10% of r²SCAN+rVV10's value. RPBE, without dispersion, has the opposite sign to r²SCAN+rVV10.", "zero_point_term_to_add_eV": {"r²SCAN+rVV10": -0.03}}], "rate_constants": {"about": "log₁₀ of rates in s⁻¹ over one saddle at one site, by harmonic transition-state theory. Each takes its method's energies, and r²SCAN+rVV10's quantum vibrations of the atoms that the zero-point terms cover, with those under 50 cm⁻¹ raised to that. The spread is that of the methods with dispersion. It isn't the whole error, since tunnelling, other paths, anharmonic motion and the other atoms' entropy are left out. None is given where a barrier is too low for the theory, or from a molecule that the method binds by under 3kT. They haven't been checked against measurements, and aren't rates of growth or etching.", "tables": [{"of": "From the gas over saddle 1. It's for a free site and an ideal gas at 1 Torr, and holds while adsorbed molecules mostly desorb again. None is given where they would mostly fill the site.", "rates": [{"celsius": 100, "log10_per_second": {"r²SCAN+rVV10": null, "CCSD(T) on a cluster": -4.4, "HSE06-D3(BJ)": -2.2, "rev-vdW-DF2": -0.9, "RPBE": -6.6, "ωB97M-V on a cluster": -3.9}}, {"celsius": 200, "log10_per_second": {"r²SCAN+rVV10": 0.2, "CCSD(T) on a cluster": -3.3, "HSE06-D3(BJ)": -1.6, "rev-vdW-DF2": -0.6, "RPBE": -5.1, "ωB97M-V on a cluster": -3.0}, "spread_in_decades": 3.5}, {"celsius": 300, "log10_per_second": {"r²SCAN+rVV10": 0.3, "CCSD(T) on a cluster": -2.6, "HSE06-D3(BJ)": -1.2, "rev-vdW-DF2": -0.4, "RPBE": -4.1, "ωB97M-V on a cluster": -2.3}, "spread_in_decades": 2.9}, {"celsius": 400, "log10_per_second": {"r²SCAN+rVV10": 0.3, "CCSD(T) on a cluster": -2.1, "HSE06-D3(BJ)": -0.9, "rev-vdW-DF2": -0.2, "RPBE": -3.3, "ωB97M-V on a cluster": -1.9}, "spread_in_decades": 2.4}]}, {"of": "From the adsorbed complex over saddle 1. The molecule can desorb instead, so this doesn't rank gases by how readily they react.", "rates": [{"celsius": 100, "log10_per_second": {"r²SCAN+rVV10": -0.4, "CCSD(T) on a cluster": -3.2, "HSE06-D3(BJ)": -1.2, "rev-vdW-DF2": 0.1, "RPBE": 0.7, "ωB97M-V on a cluster": -2.6}, "spread_in_decades": 3.3}, {"celsius": 200, "log10_per_second": {"r²SCAN+rVV10": 2.2, "CCSD(T) on a cluster": 0.0, "HSE06-D3(BJ)": 1.6, "rev-vdW-DF2": 2.6, "RPBE": 3.1, "ωB97M-V on a cluster": 0.5}, "spread_in_decades": 2.6}, {"celsius": 300, "log10_per_second": {"r²SCAN+rVV10": 4.0, "CCSD(T) on a cluster": 2.1, "HSE06-D3(BJ)": 3.4, "rev-vdW-DF2": 4.2, "RPBE": 4.7, "ωB97M-V on a cluster": 2.5}, "spread_in_decades": 2.1}, {"celsius": 400, "log10_per_second": {"r²SCAN+rVV10": 5.2, "CCSD(T) on a cluster": 3.6, "HSE06-D3(BJ)": 4.7, "rev-vdW-DF2": 5.4, "RPBE": 5.8, "ωB97M-V on a cluster": 3.9}, "spread_in_decades": 1.8}]}, {"of": "Backwards from the path's end over saddle 1. The molecule can desorb instead, so this doesn't rank gases by how readily they react.", "rates": [{"celsius": 100, "log10_per_second": {"r²SCAN+rVV10": -13.0, "CCSD(T) on a cluster": -17.2, "HSE06-D3(BJ)": -12.5, "rev-vdW-DF2": -11.3, "RPBE": null, "ωB97M-V on a cluster": -15.7}, "spread_in_decades": 5.9}, {"celsius": 200, "log10_per_second": {"r²SCAN+rVV10": -8.1, "CCSD(T) on a cluster": -11.4, "HSE06-D3(BJ)": -7.7, "rev-vdW-DF2": -6.8, "RPBE": null, "ωB97M-V on a cluster": -10.2}, "spread_in_decades": 4.6}, {"celsius": 300, "log10_per_second": {"r²SCAN+rVV10": -4.9, "CCSD(T) on a cluster": -7.7, "HSE06-D3(BJ)": -4.6, "rev-vdW-DF2": -3.8, "RPBE": null, "ωB97M-V on a cluster": -6.7}, "spread_in_decades": 3.9}, {"celsius": 400, "log10_per_second": {"r²SCAN+rVV10": null, "CCSD(T) on a cluster": null, "HSE06-D3(BJ)": -2.4, "rev-vdW-DF2": null, "RPBE": null, "ωB97M-V on a cluster": null}}]}]}, "notes": ["HSE06-D3(BJ)'s exact exchange is on VASP's coarser grid (PRECFOCK = Fast). "], "states": {"about": "All of these are r²SCAN+rVV10's, unless a key names another method. An atom's number is its place in the cell, and a bonded neighbour is any atom within about 1.3 times the sum of the covalent radii, which at a saddle can be a mere contact. Energies count from the surface before the step, with any arriving gas far away. An imaginary wavenumber is from DFT's curvature along a direction that the optimiser's model gave, so its size is roughly a lower limit. Stiff vibrations are the harmonic ones above 1300 cm⁻¹, of the atoms around the reacting bonds alone. A slab's gap and edges are those of the whole thin slab at its k-points, surface states and underside included, so they aren't the material's own. Where a molecule has no bound empty level, its LUMO is a state of its box. The dipole is the whole cell's, and is positive where its positive end is on top. Bader's charges are from VASP's smooth valence density, in basins that critic2 found, and in tests lay up to 0.23 e from those of our DFT code (about 6% of Si's, and 10% of H's). ", "in_order": [{"state": "the surface before the step", "is": "a minimum", "lengths_Å": {"H102–C113": 2.9, "O105–H102": 0.98, "Al112–C113": 1.93}, "stiff_vibrations_per_cm": [1439, 1440, 3009, 3088, 3090, 3502], "bonded_neighbours_Å": {"H102": "O105 0.98", "O105": "H102 0.98, Si81 1.69, Al112 1.95", "Al112": "O98 1.73, O105 1.95, C113 1.93, Cl117 2.15", "C113": "H114 1.09, H116 1.10, H115 1.10, Al112 1.93"}, "bader_charges_e": {"H102": 0.7, "O105": -1.54, "Al112": 2.4, "C113": -0.7}, "gap_eV": {"r²SCAN+rVV10": 5.51, "HSE06-D3(BJ)": 6.39}, "band_edges_from_the_vacuum_eV": {"r²SCAN+rVV10": {"highest_filled": -7.32, "lowest_empty": -1.82}, "HSE06-D3(BJ)": {"highest_filled": -7.99, "lowest_empty": -1.6}}, "dipole_e_Å": -0.3}, {"state": "the arriving gas", "is": "a molecule of H₂O₂", "lengths_Å": {"O118–H120": 0.97}, "stiff_vibrations_per_cm": [1327, 1430, 3727, 3729], "bonded_neighbours_Å": {"O118": "H120 0.97, O119 1.45", "H120": "O118 0.97"}, "bader_charges_e": {"O118": -0.61, "H120": 0.61}, "homo_lumo_gap_eV": {"r²SCAN+rVV10": 5.93, "HSE06-D3(BJ)": 7.35}}, {"state": "the adsorbed complex", "is": "a minimum off the path, the lowest that was found with the gas whole, which may lie at another site", "energy_eV": -0.94, "lengths_Å": {"O118–H120": 0.99, "O118–H102": 1.56, "H120–O107": 1.92}, "bonded_neighbours_Å": {"H102": "O105 1.02", "O107": "H110 0.97, Si83 1.64", "O118": "H120 0.99, O119 1.45", "H120": "O118 0.99"}, "bader_charges_e": {"H102": 0.69, "O107": -1.48, "O118": -0.71, "H120": 0.71, "sum over the atoms from the gas": 0.03}, "gap_eV": {"r²SCAN+rVV10": 5.41, "HSE06-D3(BJ)": 6.51}, "dipole_e_Å": -0.01}, {"state": "the path's start", "is": "a minimum", "energy_eV": -0.63, "lengths_Å": {"Al112–O118": 1.94, "H120–O105": 1.56, "H102–C113": 3.62, "O118–H120": 1.02, "O105–H102": 0.97, "Al112–C113": 1.93}, "other_bonds_since_the_reactants": "O105–Al112 parted"}, {"state": "saddle 1", "is": "a saddle", "energy_eV": 0.12, "lengths_Å": {"Al112–O118": 1.84, "H120–O105": 1.06, "H102–C113": 1.52, "O118–H120": 1.48, "O105–H102": 1.16, "Al112–C113": 2.01}, "angles_deg": {"H120–O118–Al112": 95, "C113–Al112–O118": 110, "O118–H120–O105": 155, "H102–O105–H120": 93, "O105–H102–C113": 165, "Al112–C113–H102": 78}, "imaginary_wavenumber_per_cm": 908, "bonded_neighbours_Å": {"H102": "O105 1.16", "O105": "H120 1.06, H102 1.16, Si81 1.68", "Al112": "O98 1.71, O118 1.84, C113 2.01, Cl117 2.12", "C113": "H115 1.09, H116 1.10, H114 1.10, Al112 2.01", "O118": "O119 1.47, Al112 1.84", "H120": "O105 1.06"}, "bader_charges_e": {"H102": 0.56, "O105": -1.44, "Al112": 2.42, "C113": -0.8, "O118": -0.8, "H120": 0.68}, "gap_eV": {"r²SCAN+rVV10": 5.3, "HSE06-D3(BJ)": 6.8}, "dipole_e_Å": -0.17, "other_bonds_since_the_reactants": "O105–Al112 parted"}, {"state": "intermediate 1", "is": "a minimum", "energy_eV": -0.82, "lengths_Å": {"Al112–O118": 1.77, "H120–O105": 0.97, "H102–C113": 1.11, "O118–H120": 1.9, "O105–H102": 2.22, "Al112–C113": 2.29}, "other_bonds_since_the_reactants": "O105–Al112 parted"}, {"state": "saddle 2", "is": "a saddle", "energy_eV": -0.8, "lengths_Å": {"Al112–O118": 1.77, "H120–O105": 0.97, "H102–C113": 1.1, "O118–H120": 1.9, "O105–H102": 2.31, "Al112–C113": 2.38}, "angles_deg": {"H120–O118–Al112": 107, "C113–Al112–O118": 104, "O118–H120–O105": 153, "H102–O105–H120": 72, "O105–H102–C113": 161, "Al112–C113–H102": 61}, "bonded_neighbours_Å": {"H102": "C113 1.10", "O105": "H120 0.97, Si81 1.62", "Al112": "O98 1.67, O118 1.77, O119 2.40, Cl117 2.09, C113 2.38", "C113": "H115 1.09, H116 1.09, H114 1.10, H102 1.10, Al112 2.38", "O118": "O119 1.48, Al112 1.77", "H120": "O105 0.97"}, "bader_charges_e": {"H102": 0.05, "O105": -1.49, "Al112": 2.45, "C113": -0.21, "O118": -0.79, "H120": 0.68}, "gap_eV": {"r²SCAN+rVV10": 5.39, "HSE06-D3(BJ)": 7.07}, "dipole_e_Å": 0.4, "other_bonds_since_the_reactants": "Al112–O119 formed, and O105–Al112 parted"}, {"state": "the path's end", "is": "a minimum", "energy_eV": -1.75, "lengths_Å": {"Al112–O118": 1.77, "H120–O105": 0.98, "H102–C113": 1.09, "O118–H120": 1.85, "O105–H102": 4.87, "Al112–C113": 4.16}, "bonded_neighbours_Å": {"H102": "C113 1.09", "O105": "H120 0.98, Si81 1.61", "Al112": "O98 1.69, O118 1.77, O106 1.96, O119 2.05, Cl117 2.15", "C113": "H114 1.09, H116 1.09, H102 1.09, H115 1.09", "O118": "O119 1.51, Al112 1.77", "H120": "O105 0.98"}, "bader_charges_e": {"H102": 0.0, "O105": -1.5, "Al112": 2.48, "C113": -0.01, "O118": -0.72, "H120": 0.69}, "gap_eV": {"r²SCAN+rVV10": 5.25, "HSE06-D3(BJ)": 6.98}, "dipole_e_Å": 0.13, "other_bonds_since_the_reactants": "O106–Al112 and Al112–O119 formed, and O105–Al112 parted"}, {"state": "the surface after the step", "is": "a minimum", "lengths_Å": {"Al112–O118": 1.77, "H120–O105": 0.98, "O118–H120": 1.85}, "stiff_vibrations_per_cm": [3495, 3709], "bonded_neighbours_Å": {"O105": "H120 0.98, Si81 1.61", "Al112": "O98 1.69, O118 1.77, O106 1.96, O119 2.06, Cl117 2.15", "O118": "O119 1.51, Al112 1.77", "H120": "O105 0.98"}, "bader_charges_e": {"O105": -1.49, "Al112": 2.48, "O118": -0.72, "H120": 0.69}, "gap_eV": {"r²SCAN+rVV10": 5.27, "HSE06-D3(BJ)": 7.0}, "band_edges_from_the_vacuum_eV": {"r²SCAN+rVV10": {"highest_filled": -7.59, "lowest_empty": -2.31}, "HSE06-D3(BJ)": {"highest_filled": -8.57, "lowest_empty": -1.57}}, "dipole_e_Å": 0.13, "other_bonds_since_the_reactants": "O106–Al112 and Al112–O119 formed, and O105–Al112 parted"}, {"state": "the leaving gas", "is": "a molecule of CH₄", "lengths_Å": {"H102–C113": 1.09}, "bonded_neighbours_Å": {"H102": "C113 1.09", "C113": "H116 1.09, H114 1.09, H102 1.09, H115 1.09"}, "bader_charges_e": {"H102": 0.01, "C113": 0.01}, "homo_lumo_gap_eV": {"r²SCAN+rVV10": 9.67, "HSE06-D3(BJ)": 10.15}}]}, "structures": {"about": "Positions in Å of the reacting groups and the atoms that hold them, with the vacuum along +z. The slab is periodic in its plane, so two bonded atoms may be printed a cell apart. The minima and saddles are r²SCAN+rVV10's.", "the path's start": "Si81 5.07 12.27 12.73; O98 1.18 11.24 13.84; H102 4.95 10.62 14.27; O105 4.85 11.58 14.22; O106 1.01 14.81 14.24; Al112 1.46 11.18 15.52; C113 2.16 9.57 16.33; H114 1.36 8.88 16.61; H115 2.73 9.79 17.24; H116 2.83 9.02 15.65; Cl117 0.10 12.39 16.66; O118 2.83 12.55 15.48; O119 3.21 12.95 16.83; H120 3.71 12.20 15.08; H121 2.32 13.14 17.18", "saddle 1": "Si81 5.07 12.34 12.75; O98 1.31 11.25 13.82; H102 4.16 10.96 14.74; O105 4.74 11.88 14.33; O106 1.00 14.82 14.25; Al112 2.02 11.35 15.37; C113 3.45 9.96 15.62; H114 2.65 9.20 15.60; H115 3.81 10.03 16.65; H116 4.21 9.42 15.04; Cl117 0.71 11.38 17.03; O118 2.80 13.02 15.36; O119 3.23 13.32 16.74; H120 4.07 12.58 14.77; H121 2.39 13.20 17.22", "saddle 2": "Si81 5.09 12.31 12.81; O98 1.24 11.19 13.81; H102 3.28 10.37 15.32; O105 4.87 11.68 14.29; O106 1.06 14.80 14.26; Al112 1.54 11.52 15.42; C113 2.82 9.58 15.94; H114 1.72 9.53 16.02; H115 3.24 9.62 16.94; H116 3.10 8.67 15.40; Cl117 -0.07 11.54 16.75; O118 2.70 12.85 15.61; O119 2.99 12.53 17.03; H120 4.33 12.25 14.87; H121 2.46 13.20 17.49", "the path's end": "Si81 5.08 12.18 12.81; O98 1.22 11.52 13.61; H102 0.79 8.98 15.20; O105 4.86 11.46 14.24; O106 1.18 14.47 14.14; Al112 1.30 12.65 14.87; C113 -0.29 8.84 15.32; H114 -0.77 8.84 14.34; H115 -0.71 9.64 15.92; H116 -0.47 7.88 15.80; Cl117 -0.45 12.97 16.08; O118 2.86 12.80 15.69; O119 2.32 11.49 16.22; H120 4.27 11.92 14.86; H121 2.15 11.72 17.15"}, "run_times": ["search for the lowest product with the learned potential PET-MAD and D3(BJ), 2 runs (121 to 122 atoms): 595 to 606 s each on 16 vCPUs (AMD EPYC).", "first guesses at the step's saddles with the learned potential PET-MAD and D3(BJ), 2 runs (121 to 122 atoms): 527 to 726 s each on 16 vCPUs (AMD EPYC).", "relaxations with a learned potential, and not DFT, 3 runs (116 to 121 atoms): 32 to 57 s each on one shared H100.", "checks of the proposed structures with the learned potential PET-MAD and D3(BJ), 3 runs (121 to 122 atoms): 26 to 475 s each on 8 vCPUs (AMD EPYC, Intel Xeon).", "search for the step's paths with the learned potential PET-MAD and D3(BJ) (121 atoms): 4,677 s on 16 vCPUs (AMD EPYC).", "searches for saddles and their ends with a learned potential, and not DFT, 3 runs (121 atoms): 24 to 328 s each on one shared H100.", "single points of a molecule or a capped cluster in HSE06-D3(BJ), ωB97M-V, r²SCAN+rVV10, in a triple-zeta basis, in PySCF, 8 runs (4 to 24 atoms): 11 to 182 s each on 8 vCPUs (AMD EPYC, Intel Xeon).", "CCSD(T) of a molecule or a capped cluster in a triple-zeta basis, with MP2 in a quadruple-zeta one, in PySCF, 6 runs (19 to 24 atoms): 541 to 2,077 s each on 16 vCPUs (AMD EPYC, Intel Xeon).", "CCSD(T) of a molecule or a capped cluster in a triple-zeta basis, with MP2 in a quadruple-zeta one, in PySCF, 2 runs (4 to 5 atoms): 7 to 10 s each on 8 vCPUs (AMD EPYC)."]}